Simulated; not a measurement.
{"formula": "AgMnSe2", "space_group": "R3m", "property": "band gap", "method": {"name": "HSE06, without phonons or spin–orbit coupling", "program": "dft", "known_error": "In our tests HSE06 and r²SCAN disagreed on which magnets are half-metals, as on Co₂MnSi and Co₂FeSi, and we have no test of one spin's gap against measurement."}, "notes": ["HSE06 exaggerates a metal's splitting of the spins, and can make a half-metal of one that really has no such gap, or no moments.", "The calculation keeps the crystal's symmetry, so it could miss a gap that needs orbitals or charges to order, or atoms to pair.", "The remaining notes are on the crystal's structure and ground state.", "Without a U, r²SCAN can turn an insulating sulfide or selenide with moments into a metal, as r²SCAN did GaV₄S₈ in our tests, though most such metals had no gap in HSE06 either.", "r²SCAN can give a metal moments that are too large, or that the real one lacks, and can choose the wrong order."], "caution": "The crystal's structure or ground state is in some doubt; see the notes after the results.", "values": {"band_gap_eV": 0.0, "gap_of_one_spin_eV": 2.3}, "structure": {"cell": {"a": 3.787, "c": 21.099}, "sites": [["Ag", "3a", 0, 0, 0], ["Mn", "3a", 0, 0, 0.1501], ["Se", "3a", 0, 0, 0.4128], ["Se", "3a", 0, 0, 0.8803]], "relaxed_in": "r²SCAN", "starting_structure": "a calculated one from the Alexandria database"}, "ground_state": {"method": "r²SCAN", "program": "dft", "energy_above_hull_meV_per_atom": 30, "band_gap_eV": 0.0, "magnetic_order": "ferromagnetic"}, "notes_on_the_results": {"notes": ["It is a half-metal in HSE06: the minority spin has a gap of 2.30 eV, with the Fermi level about 0.4 eV above the gap's lower edge.", "In r²SCAN it is a half-metal too.", "The remaining notes are on the crystal's structure and ground state.", "The Mn ions lie on a symmetry axis and, by a rough count from the net moment, may have their d level partly filled, and no run started from a Jahn–Teller distortion that alternates from ion to ion. So r²SCAN could have missed a gap that needs such a distortion, or an order of the orbitals or charges."]}, "run_times": {"this_property": ["HSE06 single point with band energies, 2 runs (4 atoms, 196 k-points, bands at 4 k-points, spin-polarised): 39 to 46 s each on 16 vCPUs (AMD EPYC).", "PBEsol+U single point, 2 runs (4 atoms, 32 k-points, spin-polarised): 5 to 6 s each on 4 vCPUs (AMD EPYC).", "PBEsol+U search for the lowest filling of the orbitals (4 atoms, 32 k-points, spin-polarised, light settings): 4 s on 4 vCPUs (AMD EPYC).", "Together these used 24 vCPU-minutes."]}}